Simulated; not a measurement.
{"formula": "Ba2NiCoN2", "space_group": "Pmmm", "property": "altermagnetism and spin splitting", "method": {"name": "r²SCAN", "program": "dft", "known_error": "Its classing of a given order agreed with a second analysis for all 137 antiferromagnets in our tests, so it is as sure as the calculated order and structure."}, "notes": ["The remaining notes are on the crystal's structure and ground state.", "r²SCAN can give a metal moments that are too large, or that the real one lacks, and can choose the wrong order."], "caution": "The crystal's structure or ground state is in some doubt; see the notes after the results.", "values": {"is_altermagnet": false, "largest_spin_moment_within_a_sphere_μB": 1.43}, "structure": {"cell": {"a": 3.638, "b": 3.607, "c": 8.563}, "sites": [["Ba", "2q", 0, 0, 0.2506], ["Ni", "1f", 0.5, 0.5, 0], ["Co", "1h", 0.5, 0.5, 0.5], ["N", "1b", 0.5, 0, 0], ["N", "1g", 0, 0.5, 0.5]], "relaxed_in": "r²SCAN", "starting_structure": "a calculated one from the Open Quantum Materials Database"}, "ground_state": {"method": "r²SCAN", "program": "dft", "energy_above_hull_meV_per_atom": 85, "magnetic_order": "antiferromagnetic"}, "notes_on_the_results": {"notes": ["In the calculated order, spins are opposed in all of the Co–Co pairs at 3.61 Å and in all at 3.64 Å. The real crystal's pattern can be another.", "It isn't an altermagnet, since a translation takes one spin's atoms to the other's, which makes the two spins' bands the same at every k-point. None of the orders that were searched is one.", "The remaining notes are on the crystal's structure and ground state.", "Without a U, r²SCAN may turn an insulating nitride with moments into a metal: in our tests HSE06 opened a gap of over 0.3 eV in 12 of 40 such metals."]}}